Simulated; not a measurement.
{"formula": "LaNiIn", "space_group": "P-62m", "property": "surface energy and work function", "of": {"face": "(0 0 0 1)", "terminations": ["Ni2In3, with La3Ni at 2.02 Å beneath it as cut", "La3Ni, with Ni2In3 at 2.02 Å beneath it as cut"]}, "method": {"name": "r²SCAN on a slab", "program": "dft", "known_error": "In our r²SCAN tests, work functions were 0.2 eV too low on average and up to 0.7 (37 faces of 16 crystals), and five elements' mean surface energies within 21% of measurement; compounds' are untested."}, "notes": ["The slab has no spin, so any moment that Ni would take up at the face is left out.", "The surface stress is rough: in our test on one face of a metal, it went from 0.8 to 1.9 N/m with the mesh and the thickness.", "The cut breaks 18.1 La–In (3.29 to 3.42 Å), 12.0 La–Ni (3.04 Å), 6.0 La–La (4.04 Å) and 6.0 Ni–In (2.72 Å) bonds per nm², for the two new faces together.", "The slab's two sides differ, so its energy and stress are their means, and any pair of numbers is in the order of the terminations.", "The slab is bare and stoichiometric. A learned potential (PET-OMat) chose its cut and starting positions, from which r²SCAN relaxed it, with its middle held. A reconstruction may have been missed, and no other thickness was tried.", "The remaining notes are on the crystal's structure and ground state.", "A real form can lie above another if it is made at high pressure or temperature. DFT can also misrank two forms, as r²SCAN puts rutile above anatase, and hcp Co above bcc."], "caution": "The crystal's structure or ground state is in some doubt; see the notes after the results.", "values": {"mean_surface_energy_J_per_m2": 1.22, "work_function_eV": [4.09, 2.63], "mean_tensile_surface_stress_averaged_over_directions_N_per_m": 0.9, "outer_atoms_move_out_from_slab_middle_A": [{"Ni": -0.24, "In": 0.0}, {"La": -0.12, "Ni": -0.27}]}, "structure": {"cell": {"a": 7.587, "c": 4.035}, "sites": [["La", "3f", 0.4177, 0, 0], ["Ni", "1a", 0, 0, 0], ["Ni", "2d", "1/3", "2/3", 0.5], ["In", "3g", 0.7595, 0, 0.5]], "relaxed_in": "r²SCAN", "starting_structure": "a calculated one from the Materials Project", "slab": {"atoms": 27, "thickness_A": 12.1, "surface_cell": {"a": 7.59, "b": 7.59, "gamma": 120.0}}}, "ground_state": {"method": "r²SCAN", "program": "dft", "energy_above_hull_meV_per_atom": 41, "magnetic_order": "none"}, "notes_on_the_results": {"notes": ["The remaining notes are on the crystal's structure and ground state.", "The crystal lies 41 meV per atom above another structure of this formula, one from OQMD in space group C2/m."]}, "run_times": {"this_property": ["The learned potential PET-OMat, first guess at the structure, which DFT may not use (9 atoms): 10 s on 4 vCPUs (AMD EPYC).", "The learned potential PET-OMat, screening and relaxations of candidate slabs, 3 runs (at most 112 atoms): from 44 s (1 face) to 2.9 min (10 faces) on 16 vCPUs (AMD EPYC), summing to 4.5 min.", "r²SCAN relaxation in a fixed cell, 4 runs (cell with vacuum): from 30 s (27 atoms, 25 k-points, 4 steps) to 8.4 min (72 atoms, 15 k-points, 6 steps) on 16 vCPUs (AMD EPYC), summing to 11 min.", "r²SCAN single point, 5 runs: from 31 s (27 atoms, 64 k-points, cell with vacuum) to 5.7 min (72 atoms, 28 k-points, cell with vacuum) on 16 vCPUs (AMD EPYC), summing to 11 min.", "r²SCAN single point, 3 runs (9 atoms): from 45 s (1,088 k-points) to 2.7 min (1,120 k-points) on 4 vCPUs (AMD EPYC), summing to 6.0 min.", "Together these used 7.4 vCPU-hours.", "These runs were for 4 cuts of its faces together."]}}